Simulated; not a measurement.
{"formula": "SrAg2SiSeS3", "space_group": "P1", "property": "refractive index and optical absorption", "method": {"name": "r²SCAN by independent particles, moved to HSE06's gap, without excitons, local fields, phonons or spin–orbit coupling", "program": "dft", "known_error": "In our tests on 54 crystals with direct gaps over 1.2 eV, it missed the refractive index measured below the gap by 3% on average, while Abbe numbers were about a quarter too high, and absorption near the edge was often only half the measured."}, "notes": ["The onsets share the error of HSE06's gap. In our tests on 80 compounds of Cu or Ag, HSE06 missed the measured gap by 0.35 eV on average, and was usually too narrow.", "Coordinates of k are in the reciprocal axes of the conventional cell.", "The remaining notes are on the crystal's structure and ground state.", "r²SCAN puts Cu's and Ag's filled d levels too high, so such a compound's gap is typically 0.6 to 1.1 eV too narrow, and can close."], "caution": "Some of these results are doubtful; see the notes after them.", "structure": {"cell": {"a": 6.167, "b": 6.19, "c": 6.189, "alpha": 111.87, "beta": 102.84, "gamma": 112.93}, "sites": [["Ag", "1a", 0, 0, 0], ["Ag", "1a", 0.4114, -0.0004, 0.3831], ["Sr", "1a", 0.2029, 0.5058, 0.6864], ["Si", "1a", 0.688, 0.4887, 0.1705], ["Se", "1a", 0.0402, 0.8768, 0.5289], ["S", "1a", 0.352, 0.493, 0.2], ["S", "1a", 0.6769, 0.1353, 0.1571], ["S", "1a", 0.7204, 0.4972, 0.838]], "relaxed_in": "r²SCAN", "starting_structure": "a calculated one from the Open Quantum Materials Database"}, "values": {"refractive_index_at_long_wavelengths": 2.42, "electronic_permittivity": 5.86, "refractive_index_at_589_nm": 2.57, "refractive_index_at_589_nm_by_polarisation": {"at 45° from a": 2.45, "at 50° from c": 2.61, "at 56° from b": 2.65}, "birefringence_at_long_wavelengths": 0.163, "birefringence_at_589_nm": 0.198, "abbe_number": null, "onset_of_direct_absorption_at_1_per_μm_eV": 2.87, "onset_above_band_gap_eV": 1.34, "onset_of_direct_absorption_at_10_per_μm_eV": 3.47, "direct_absorption_at_589_nm_per_μm": 0.08, "efficiency_of_an_ideal_solar_cell_0.5_μm_thick_by_direct_absorption_percent": 5.2}, "ground_state": {"method": "r²SCAN", "program": "dft", "energy_above_hull_meV_per_atom": 16, "magnetic_order": "none"}, "notes_on_the_results": {"notes": ["Every transition is moved up by 0.55 eV, which makes the least direct gap 1.97 eV, as in HSE06. The band gap in HSE06 is 1.53 eV, and without phonons nothing is absorbed between the two.", "The transition across r²SCAN's least direct gap, at the zone-boundary point k = (0.5, −0.5, 0.5), is weak: its Kane energy 2|p|²/m is 0.07 eV, as a mean over polarisations. The first transition at that point whose mean Kane energy is 1 eV or more lies 1.45 eV higher.", "Direct absorption that is under 1 per μm, but can still matter in a thick piece, begins at the least direct gap of 1.97 eV.", "Some polarisation reaches 1 per μm at 2.78 eV, and at 2.97 eV all of them do, a spread of 0.20 eV. The first polarisation lies at 52° from b and the last at 52° from c, 87° apart.", "Up to 9 eV, the mean ε₂, smoothed, has peaks of 8.2 at 5.3 eV and 8.2 at 6.3 eV.", "Light of 589 nm lies above the direct gap, so the index there is the real part of a complex one, which we haven't tested and which can change fast with the wavelength. The mean index rises by 0.1346 from 656 to 486 nm, for an Abbe number of 11.7, which doesn't count, since the crystal absorbs at or near those wavelengths.", "Sunlight (AM1.5G) offers 28.1 mA/cm² above the band gap of 1.53 eV, of which a film 500 nm thick on a mirror, with no reflection at its front, absorbs 4.8 by direct transitions. With only the radiative loss of a perfect absorber with that gap, a film's efficiency would be 5.2%. With so indirect a gap a real film also absorbs with a phonon's help, as silicon does, and could be far more efficient."]}, "run_times": {"this_property": ["HSE06 single point with band energies (8 atoms, 100 k-points, bands at 1 k-point): 44 s on 16 vCPUs (AMD EPYC).", "r²SCAN single point with independent-particle optics, 2 runs (8 atoms, 100 k-points): 35 s (1 k-point for the optics, 18 empty bands) and 5.6 min (40 empty bands) on 4 vCPUs (AMD EPYC).", "Together these used 36 vCPU-minutes."]}}